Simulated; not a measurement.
{"formula": "LaCe3B24", "space_group": "P4/mmm", "property": "relaxed structure and formation energy", "method": {"name": "r²SCAN", "program": "dft", "known_error": "On alloys and other crystals with few anions or none in our tests, it missed measured formation enthalpies by 0.05 eV per atom and volumes by 1.5% on average. Its competing phases and elements may have used any of our builds. Put on one zero, their energies agreed within 0.13 meV per atom in nine of ten, but about one magnetic run in fifty ended in another state."}, "notes": ["A learned potential took the relaxation's first steps, and DFT finished it. No distortion of lower symmetry was looked for, except any that an order of spins or orbitals brings, so the crystal may be unstable against one.", "The hull is built from a list of measured and predicted phases of these elements, in the same method. Most of those were relaxed by a learned potential and then loosely by DFT, which in a few left the potential's cell as it was.", "The states at the Fermi level are averaged over about 0.1 eV.", "A label such as Ce1 counts that element's sites, in the structure's order.", "The formation energy is relative to double hcp La, fcc Ce and α-rhombohedral B.", "The relaxed crystal is itself among the listed phases, one from the Materials Project.", "r²SCAN leaves the 4f electron of trivalent Ce at the Fermi level, which can make an insulator a metal. A partly filled 4f shell has several states in r²SCAN, and a calculation can end in one that is up to 0.1 eV per atom above the lowest.", "r²SCAN can give a metal moments that are too large, or that the real one lacks, and can choose the wrong order.", "The moment on Ce is the spin alone, without the orbital moment, which opposes the spin and is usually larger."], "caution": "Some of these results are doubtful; see the notes after them.", "values": {"formation_energy_eV_per_atom": -0.604, "energy_above_hull_meV_per_atom": 0, "cohesive_energy_eV_per_atom": 6.48, "band_gap_eV": 0.0, "states_at_fermi_level_per_eV_per_atom": 0.15, "unenhanced_sommerfeld_coefficient_mJ_per_K2_per_mol_of_atoms": 0.35, "density_g_per_cm3": 4.8, "volume_Å3_per_atom": 10.12, "magnetic_order": "antiferromagnetic", "kind_of_order_is_decided_in_this_method": false, "net_moment_μB_per_formula_unit": 0.0, "dimensions_of_bonding": 3, "is_polar": false, "nearest_neighbours_Å": {"B–B": 1.65, "Ce–B": 3.03, "La–B": 3.04}, "neighbours": {"La": "24 B (8 at 3.04 and 16 at 3.05 Å)", "Ce1 and Ce2": "24 B at 3.03 to 3.04 Å", "B1": "5 B (1 at 1.66 and 4 at 1.76 Å) and 4 La at 3.04 Å", "B2, B3, B4 and B6": "5 B at 1.65 to 1.76 Å and 4 Ce at 3.03 to 3.04 Å", "B5": "5 B (1 at 1.65 and 4 at 1.76 Å), 2 Ce at 3.04 Å and 2 La at 3.05 Å"}, "lowest_mixture_of_other_formulas": [{"formula": "CeB6", "space_group": "Pm-3m", "share_of_atoms": 0.5, "formation_energy_eV_per_atom": -0.588, "structure_is_from": "the Materials Project"}, {"formula": "LaCeB12", "space_group": "Fm-3m", "share_of_atoms": 0.5, "formation_energy_eV_per_atom": -0.61, "structure_is_from": "the Materials Project"}], "energy_above_that_mixture_meV_per_atom": null}, "structure": {"cell": {"a": 4.138, "c": 16.553}, "sites": [["La", "1a", 0, 0, 0], ["Ce", "1b", 0, 0, 0.5], ["Ce", "2g", 0, 0, 0.2508], ["B", "2h", 0.5, 0.5, 0.0502], ["B", "2h", 0.5, 0.5, 0.2005], ["B", "2h", 0.5, 0.5, 0.3001], ["B", "2h", 0.5, 0.5, 0.4502], ["B", "8t", 0.1997, 0.5, 0.1255], ["B", "8t", 0.1995, 0.5, 0.3752]], "relaxed_in": "r²SCAN", "before_relaxation": {"source": "a calculated one from the Materials Project", "space_group": "P4/mmm", "cell": {"a": 4.122, "c": 16.497}, "sites": [["La", "1a", 0, 0, 0], ["Ce", "1b", 0, 0, 0.5], ["Ce", "2g", 0, 0, 0.2506], ["B", "2h", 0.5, 0.5, 0.0501], ["B", "2h", 0.5, 0.5, 0.2004], ["B", "2h", 0.5, 0.5, 0.2997], ["B", "2h", 0.5, 0.5, 0.4503], ["B", "8t", 0.1994, 0.5, 0.1254], ["B", "8t", 0.1989, 0.5, 0.375]]}}, "notes_on_the_results": {"notes": ["Another structure of this formula, one from the Materials Project in space group Pmmm, lies 3 meV per atom above the crystal, which counts as a tie, and has nearly the same volume.", "The magnetic order is undecided, since the lowest states are too close to rank with confidence.", "The search for the ground state has two passes, and its times and messages cover both. That descent is used where it ends clearly lower. The competing phases had no such descent, so a magnetic one may have a lower state too, which would raise the crystal against it.", "The filling of the orbitals can lower the symmetry, and so split sites and k-points that would be equivalent. The space group, polarity and names of k-points here are those of the structure with any slight distortion averaged out."]}, "run_times": {"relaxation_and_ground_state": ["The learned potential PET-MAD, first guess at the structure, which DFT may not use (28 atoms): 9 s on 4 vCPUs (Intel Xeon).", "r²SCAN single point (28 atoms, 32 k-points, spin-polarised): 72 s on 4 vCPUs (Intel Xeon).", "r²SCAN single point, 17 runs (spin-polarised): from 41 s (28 atoms, 144 k-points, light settings) to 16 min (56 atoms, 144 k-points) on 16 vCPUs (Intel Xeon), summing to 53 min.", "r²SCAN relaxation, 2 runs (spin-polarised): 1.9 min (28 atoms, 243 k-points, 7 steps) and 10 min (56 atoms, 80 k-points, 6 steps) on 16 vCPUs (Intel Xeon).", "r²SCAN relaxation (56 atoms, 80 k-points, spin-polarised, 5 steps): 13 min on 32 vCPUs (Intel Xeon).", "r²SCAN relaxation (28 atoms, 243 k-points, spin-polarised, 7 steps): 10 min on 4 vCPUs (Intel Xeon).", "r²SCAN single point (28 atoms, 144 k-points, light settings): 18 s on 4 vCPUs (Intel Xeon).", "r²SCAN search for the lowest filling of the orbitals (28 atoms, 32 k-points, spin-polarised): 5.4 min on 4 vCPUs (Intel Xeon).", "r²SCAN relaxation (28 atoms, 243 k-points, spin-polarised, 5 steps): 6.5 min on 4 vCPUs (Intel Xeon).", "r²SCAN relaxation, 6 runs (spin-polarised): from 5.3 min (28 atoms, 288 k-points, 4 steps) to 14 min (56 atoms, 144 k-points, 4 steps) on 16 vCPUs (Intel Xeon), summing to 53 min.", "r²SCAN relaxation, with its SCF unconverged (28 atoms, 192 k-points, spin-polarised): 2.1 min on 16 vCPUs (Intel Xeon).", "r²SCAN single point, 7 runs (28 atoms, light settings): from 25 s (120 k-points) to 5.2 min (120 k-points, spin-polarised) on 4 vCPUs (Intel Xeon), summing to 30 min.", "r²SCAN single point, 10 runs (56 atoms, spin-polarised, light settings): from 84 s to 6.6 min (both of those: 70 k-points) on 16 vCPUs (Intel Xeon), summing to 23 min.", "r²SCAN single point with band energies (56 atoms, 144 k-points, bands at 242 k-points, spin-polarised): 9.2 min on 16 vCPUs (Intel Xeon).", "Together these used 51 vCPU-hours."]}}